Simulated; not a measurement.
{"series": "ZrF* + H* → Zr* + HF*, on the clean faces of conductors", "what_changes": "the face", "about": "These values are gathered from the members' own records, and the series may have further members that aren't given here. A pair of members is compared in the methods that have both. The methods disagree on it if two put it in opposite orders, each by more than any stated margin, and it's otherwise too close to tell if one is within that margin. Signs are counted likewise. A percentage is null where the mean size is within the margin. Agreement between methods doesn't show that they're right.", "quantities": [{"quantity": "the reaction's energy, in eV", "methods_and_checks": ["Plane-wave PAW DFT. rev-vdW-DF2 made the structures and vibrations, from starts that learned potentials proposed, and r²SCAN+rVV10, optB88-vdW and RPBE are single points on those structures. optB88-vdW is close kin to rev-vdW-DF2, so their agreement shows little, and RPBE has no dispersion, so it binds large fragments too weakly. A star marks what is adsorbed. Each fragment is alone in its cell on a clean face, where a film that grows is crowded and rough. Energies are electronic, with no zero-point energy unless they say so. Against 9 binding energies of H, O and small molecules on Ru, Rh and Ir, derived from measurements, the mean absolute error was 0.33 eV (29% of the mean size) in rev-vdW-DF2, 0.49 (43%) in r²SCAN+rVV10, 0.33 (29%) in optB88-vdW and 0.29 (25%) in RPBE. In rev-vdW-DF2, all of them were too strong. RPBE's error is mostly that of NH₃ and two alkanes, which it binds too weakly or not at all. In rev-vdW-DF2, 7 differences between them of over 0.2 eV (0.61 on average) were 25% off, and 100% had the right sign. So rev-vdW-DF2 missed our pass mark (0.2 eV and 25%, with differences under 50% off and 85% right in sign). Trends between faces are barely tested. No measured case had a halogen, a precursor or a large ligand, or was on Mo or a compound. In all 26 whole reactions that were checked against tabulated enthalpies (of metal halides, carbonyls and RuO₄), all four methods put the way from the gaseous precursor to the film too far uphill, by a mean 1.6 to 1.9 eV a molecule (47% to 57% of the mean size). Their spread doesn't show this error, and how it's shared among the steps is unknown."], "members": [{"member": "D0₂₃-ZrAl₃(110)", "rev-vdW-DF2": 2.58, "r²SCAN+rVV10": 2.68, "optB88-vdW": 2.67, "RPBE": 2.55}, {"member": "ZrSi₂(021)", "rev-vdW-DF2": 2.48, "r²SCAN+rVV10": 2.62, "optB88-vdW": 2.54, "RPBE": 2.54}], "agreement": {"margin": 0.05, "all methods but RPBE": {"on_each_member's_sign": {"agree": 2, "disagree": 0}, "on_each_pair's_order": {"agree": 1, "disagree": 0}}, "all methods": {"on_each_member's_sign": {"agree": 2, "disagree": 0}, "on_each_pair's_order": {"agree": 0, "disagree": 0, "too_close_to_tell": 1}}, "r²SCAN+rVV10 against rev-vdW-DF2": {"on_each_member's_sign": {"agree": 2, "disagree": 0}, "on_each_pair's_order": {"agree": 1, "disagree": 0}, "mean_difference": 0.12, "mean_absolute_difference_as_percent_of_the_mean_size": 4.7, "mean_absolute_difference_in_changes_between_members_as_percent_of_their_mean_size": 40.0}, "optB88-vdW against rev-vdW-DF2": {"on_each_member's_sign": {"agree": 2, "disagree": 0}, "on_each_pair's_order": {"agree": 1, "disagree": 0}, "mean_difference": 0.075, "mean_absolute_difference_as_percent_of_the_mean_size": 3.0, "mean_absolute_difference_in_changes_between_members_as_percent_of_their_mean_size": 30.0}, "RPBE against rev-vdW-DF2": {"on_each_member's_sign": {"agree": 2, "disagree": 0}, "on_each_pair's_order": {"agree": 0, "disagree": 0, "too_close_to_tell": 1}, "mean_difference": 0.015, "mean_absolute_difference_as_percent_of_the_mean_size": 1.8, "mean_absolute_difference_in_changes_between_members_as_percent_of_their_mean_size": 90.0}}}, {"quantity": "the barrier, as the rise from the reactants to the highest of them, the top and the products, in eV", "methods_and_checks": ["Plane-wave PAW DFT. rev-vdW-DF2 made the structures and vibrations, from starts that learned potentials proposed, and r²SCAN+rVV10, optB88-vdW and RPBE are single points on those structures. optB88-vdW is close kin to rev-vdW-DF2, so their agreement shows little, and RPBE has no dispersion, so it binds large fragments too weakly. A star marks what is adsorbed. Each fragment is alone in its cell on a clean face, where a film that grows is crowded and rough. Energies are electronic, with no zero-point energy unless they say so. Against 15 barriers of small molecules on Ru, Rh, Ir and NiAl, derived from measurements (three are those of functionals that match molecular beams, one of them RPBE), the mean absolute error was 0.41 eV (46% of the mean size) in rev-vdW-DF2, 0.50 (55%) in r²SCAN+rVV10, 0.35 (39%) in optB88-vdW and 0.16 (18%) in RPBE. On average rev-vdW-DF2 put the 7 from the gas 0.56 eV (77%) too low, the 5 splittings on the surface 0.29 eV (31%) too low and the 3 recombinations 0.28 eV (22%) too high. In rev-vdW-DF2, 29 differences between them of over 0.2 eV (0.87 on average) were 58% off, and 86% had the right sign. So rev-vdW-DF2 missed our pass mark (0.2 eV and 25%, with differences under 50% off and 85% right in sign). RPBE met it. Trends between faces are barely tested. No measured case had a halogen, a precursor or a large ligand, or was on Mo or a silicide. In all 26 whole reactions that were checked against tabulated enthalpies (of metal halides, carbonyls and RuO₄), all four methods put the way from the gaseous precursor to the film too far uphill, by a mean 1.6 to 1.9 eV a molecule (47% to 57% of the mean size). Their spread doesn't show this error, and how it's shared among the steps is unknown."], "members": [{"member": "D0₂₃-ZrAl₃(110)", "rev-vdW-DF2": 2.6, "r²SCAN+rVV10": 2.7, "optB88-vdW": 2.69, "RPBE": 2.55}, {"member": "ZrSi₂(021)", "rev-vdW-DF2": 2.6, "r²SCAN+rVV10": 2.76, "optB88-vdW": 2.66, "RPBE": 2.54}], "agreement": {"margin": 0.05, "all methods but RPBE": {"on_each_member's_sign": {"agree": 2, "disagree": 0}, "on_each_pair's_order": {"agree": 0, "disagree": 0, "too_close_to_tell": 1}}, "all methods": {"on_each_member's_sign": {"agree": 2, "disagree": 0}, "on_each_pair's_order": {"agree": 0, "disagree": 0, "too_close_to_tell": 1}}, "r²SCAN+rVV10 against rev-vdW-DF2": {"on_each_member's_sign": {"agree": 2, "disagree": 0}, "on_each_pair's_order": {"agree": 0, "disagree": 0, "too_close_to_tell": 1}, "mean_difference": 0.13, "mean_absolute_difference_as_percent_of_the_mean_size": 5.0, "mean_absolute_difference_in_changes_between_members_as_percent_of_their_mean_size": null}, "optB88-vdW against rev-vdW-DF2": {"on_each_member's_sign": {"agree": 2, "disagree": 0}, "on_each_pair's_order": {"agree": 0, "disagree": 0, "too_close_to_tell": 1}, "mean_difference": 0.075, "mean_absolute_difference_as_percent_of_the_mean_size": 2.9, "mean_absolute_difference_in_changes_between_members_as_percent_of_their_mean_size": null}, "RPBE against rev-vdW-DF2": {"on_each_member's_sign": {"agree": 2, "disagree": 0}, "on_each_pair's_order": {"agree": 0, "disagree": 0, "too_close_to_tell": 1}, "mean_difference": -0.055, "mean_absolute_difference_as_percent_of_the_mean_size": 2.1, "mean_absolute_difference_in_changes_between_members_as_percent_of_their_mean_size": null}}}]}